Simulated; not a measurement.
{"subject": "Diffusion of one Na adatom on Mg(0001)", "series": ["Adatoms on Mg(0001), in which the adatom changes", "Na adatoms on metals' close-packed faces, in which the substrate's metal changes"], "substrate": "The cell has Mg₆₄ and one adatom, in 12.71 × 12.71 Å at 60°, and is 23.2 Å high. It was cut from the hcp crystal (a = 3.177 Å in r²SCAN+rVV10, and r²SCAN+rVV10's c/a of 1.618), with close-packed rows along x, and its lowest 32 atoms are held. The clean slab was relaxed in each semilocal method, also from one random shake, which found nothing lower by over 0.02 eV. No other reconstruction was tried, whatever the real face does.", "method": {"r²SCAN+rVV10": "Plane-wave PAW in the DFT code, with a cutoff of 450 eV (the middle of a smooth one), 3 × 3 k-points centred on Γ, Gaussian smearing of 0.15 eV extrapolated to zero, and a dipole correction. Sites and saddles were run without spin, unless a test of each found a lower magnetic state. Each site and saddle is converged to 0.03 eV/Å on DFT's own forces, and each saddle's DFT curvature along its path is negative or nearly zero, unless a doubt says otherwise. Forces had an SCF tolerance of 1e-6 eV an atom, which is looser than the default. Each energy had the default, and the program's search for lower electronic states.", "PBEsol": "Converged in the same way at its own lattice constant (-0.0%), with a cutoff of 420 eV. Its points began at r²SCAN+rVV10's, and it had no search of its own for other sites or paths.", "RPBE": "Converged in the same way at its own lattice constant (+1.7%), with a cutoff of 420 eV. Its points began at r²SCAN+rVV10's, and it had no search of its own for other sites or paths.", "search": "The learned potential PET-MAD-S v1.6.0, corrected to this case's 25 r²SCAN+rVV10 points, proposed the structures. From 6 unlike places it found 4 sites and traced 3 paths between sites, and 6 exchanges with one surface atom, of which DFT followed the lowest if it came within about 0.6 eV of the hops. Every energy here is DFT's, but which sites a saddle joins, and the stability of each point in other directions, rest on that corrected potential. An exchange that DFT didn't follow can still end far below the adatom's lowest site.", "left_out": "The energies have no zero-point or thermal part, and no spin–orbit coupling. The cell is neutral, and the surface has no defects but those named."}, "known_errors": ["Against 87 measured barriers on flat faces, mostly of metals, r²SCAN+rVV10's median error is 26% (0.08 eV), more often too high than too low, which misses our mark of 20%. Between cases that share an adatom or a substrate and differ by over 0.1 eV, it has the right order in 169 of 186 pairs, with a mean error of 47% of the mean difference. The measurements have errors too, and those of different laboratories sometimes differ severalfold. On the 67 that all three have, the median errors are 25% in r²SCAN+rVV10, 26% in PBEsol and 19% in RPBE.", "Against 26 measured adsorption energies of metal atoms, nearly all on metals, r²SCAN+rVV10's median error is 26% (0.53 eV; always guessing the measured median gives 15%), and it binds too strongly in 21. That misses our mark of 10%.", "A harder search from other starts, begun on another potential, was made for 24 random cases of this sort. It changed none of 31 barriers by over 0.03 eV, and 2 more had a value in only one of the searches. Rearranged structures are only met by chance, and it met one over 0.1 eV below the usual search's lowest in 1 of those cases. In one its lowest site was 1.6 eV (20%) higher.", "In 15 random cases on flat metals, two more layers with a finer k-mesh and more vacuum changed barriers by a mean of 0.01 eV (2% of their mean size) and at most 0.03 eV, and adsorption energies by a mean of 0.04 eV (1% or less of their mean size) and at most 0.14 eV. In 1 case the larger cell gave no barrier. In one more the two cells' lowest sites were unlike structures, 2.8 eV apart.", "In 11 random cases on flat metals, a wider cell changed barriers by a mean of 0.01 eV (3% of their mean size) and at most 0.07 eV, and adsorption energies by a mean of 0.04 eV (1% of their mean size) and at most 0.11 eV. In one more the two cells' lowest sites were unlike structures, 1.1 eV apart."], "meanings": "An adsorption energy is from the clean slab and the free atom, and is negative where the atom binds. A barrier for hopping is the highest saddle on the lowest route that was found from the adatom's lowest site to a copy of it, less that site's energy. A structure counts as rearranged, and not as a site, if an atom of the slab has left its place, or if the adatom lies over 2 Å below where it would touch the slab from above (by covalent radii).", "doubts": ["Some of these results are doubtful; see the notes after them."], "energies_eV": {"barrier for hopping, in the easiest direction": {"r²SCAN+rVV10": 0.006, "PBEsol": 0.006, "RPBE": 0.007}, "adsorption energy": {"r²SCAN+rVV10": -1.415, "PBEsol": -1.361, "RPBE": -1.173}}, "agreement_between_methods": ["The barrier for hopping spans 0.001 eV among these 3 methods.", "The adsorption energy spans 0.242 eV among these 3 methods, or 18% of their mean size.", "They agree on the sign of each energy that more than one of them gives."], "rates_per_second": {"about": "At 25, 100, 250 and 400 °C, for crossing one copy of that saddle from the site that its barrier counts from, by transition-state theory with no tunnelling or recrossing. Every method takes r²SCAN+rVV10's prefactors, which treat the adatom alone, on a held slab, as a quantum harmonic oscillator. The prefactors haven't been checked against measurements, and an error of 0.1 eV in a barrier changes a rate 49-fold at 25 °C and 5.6-fold at 400 °C.", "hopping, in the easiest direction": {"prefactor": "1.0e12, 1.0e12, 1.0e12, 1.0e12 (from vibrations of 1.2, 1.3 and 4.2 THz at the site, and 1.5 and 4.3 THz across the saddle)", "note": "The barrier is under 3 kT from 25 °C in r²SCAN+rVV10, PBEsol and RPBE. The motion is then no longer by separate hops, and the rate is only a scale.", "r²SCAN+rVV10": "8.3e11, 8.7e11, 9.2e11, 9.4e11", "PBEsol": "8.3e11, 8.7e11, 9.2e11, 9.4e11", "RPBE": "8.0e11, 8.4e11, 9.0e11, 9.3e11", "fastest_over_slowest": "1, 1, 1, 1"}}, "routes_in_r²SCAN+rVV10": {"barrier for hopping, in the easiest direction": "Routes of this height span the whole plane. On the corrected potential one of them has 6 moves, of 0.5, 0.6, 0.7, 0.7, 0.6 and 0.5 Å, and advances by (1.6, -2.8) Å."}, "sites_and_saddles_in_r²SCAN+rVV10": {"lowest site": {"place": "an fcc hollow (above no atom of the second layer)", "nearest_neighbours_A": "1 Mg at 3.25, 2 Mg at 3.30", "height_over_the_clean_slab's_outermost_atom_A": 2.59, "most_displaced_atom_of_the_slab": "Mg, by 0.13 Å", "adatom's_Hirshfeld_moment_muB": 0.0, "change_in_the_work_function_eV": -0.86, "atoms_around_the_adatom_A": "Na 0.00 0.00 0.00; Mg 1.54 0.90 -2.72; Mg -0.07 -1.88 -2.70; Mg -1.67 0.89 -2.70; Mg 3.10 -1.86 -2.58; Mg -0.07 3.62 -2.58"}, "saddle of the hop": {"energy_over_the_lowest_site_eV": 0.006, "place": "0.3 Å from a bridge", "nearest_neighbours_A": "1 Mg at 3.18, 1 Mg at 3.22, 1 Mg at 3.55", "height_over_the_clean_slab's_outermost_atom_A": 2.59, "most_displaced_atom_of_the_slab": "Mg, by 0.16 Å", "adatom's_Hirshfeld_moment_muB": 0.0, "change_in_the_work_function_eV": -0.86, "adatom's_rough_share_of_the_motion_along_the_path": 0.97, "atoms_around_the_adatom_A": "Na 0.00 0.00 0.00; Mg 1.57 -0.34 -2.75; Mg -1.67 -0.33 -2.73; Mg -0.05 2.41 -2.61; Mg -0.05 -3.06 -2.58; Mg 3.13 2.41 -2.58"}}, "clean_surface": {"work_function_eV": {"r²SCAN+rVV10": 3.96, "PBEsol": 3.86, "RPBE": 3.73}}, "free_atom": {"moment_muB": {"r²SCAN+rVV10": 1.0, "PBEsol": 1.0, "RPBE": 1.0}}, "notes_on_the_results": {"doubts": ["A barrier this small isn't resolved, and says only that the surface is flat to within about 0.01 eV."]}, "run_times": ["r²SCAN+rVV10 relaxation of a bulk metal in the DFT code (2 atoms): 15 s on 8 vCPUs (AMD EPYC).", "r²SCAN+rVV10 relaxation of a clean slab (64 atoms): 142 s on 16 vCPUs (AMD EPYC).", "search for sites and paths on the learned potential PET-MAD-S v1.6.0 (65 atoms): 144 s on 8 vCPUs (Intel Xeon).", "r²SCAN+rVV10 single points that steer the search in the DFT code, 3 runs (65 atoms): 12 to 14 s each on one H100.", "search for sites and paths on the learned potential PET-MAD-S v1.6.0, corrected to the DFT points so far, 5 runs (65 atoms): 101 to 418 s each on 8 vCPUs (AMD EPYC, Intel Xeon).", "r²SCAN+rVV10 points that settle a minimum, and its search for lower states, in the DFT code, 4 runs (65 atoms): 26 to 44 s each on one H100.", "r²SCAN+rVV10 points that settle a saddle, and its search for lower states, in the DFT code, 4 runs (65 atoms): 30 to 37 s each on one H100.", "r²SCAN+rVV10 single point of a clean slab, with the search for lower states, in the DFT code (64 atoms): 157 s on 16 vCPUs (AMD EPYC).", "r²SCAN+rVV10 states of a free atom in the DFT code (1 atoms): 26 s on 8 vCPUs (AMD EPYC).", "r²SCAN+rVV10 single points for the adatom's vibrations in the DFT code, 2 runs (65 atoms): 19 to 39 s each on one H100.", "PBEsol relaxation of a bulk metal in the DFT code (2 atoms): 7 s on 8 vCPUs (AMD EPYC).", "PBEsol relaxation of a clean slab, 2 runs (64 atoms): 26 to 138 s each on 16 vCPUs (AMD EPYC, Intel Xeon).", "PBEsol single point of a clean slab, with the search for lower states, in the DFT code (64 atoms): 162 s on 16 vCPUs (Intel Xeon).", "PBEsol states of a free atom in the DFT code (1 atoms): 9 s on 8 vCPUs (AMD EPYC).", "PBEsol points that settle a minimum, and its search for lower states, in the DFT code, 3 runs (65 atoms): 25 to 54 s each on one H100.", "PBEsol points that settle a saddle, and its search for lower states, in the DFT code, 2 runs (65 atoms): 25 to 26 s each on one H100.", "RPBE relaxation of a bulk metal in the DFT code (2 atoms): 7 s on 8 vCPUs (AMD EPYC).", "RPBE relaxation of a clean slab, 2 runs (64 atoms): 17 to 274 s each on 16 vCPUs (AMD EPYC, Intel Xeon).", "RPBE single point of a clean slab, with the search for lower states, in the DFT code (64 atoms): 136 s on 16 vCPUs (AMD EPYC).", "RPBE states of a free atom in the DFT code (1 atoms): 10 s on 8 vCPUs (AMD EPYC).", "RPBE points that settle a minimum, and its search for lower states, in the DFT code, 3 runs (65 atoms): 22 to 39 s each on one H100.", "RPBE points that settle a saddle, and its search for lower states, in the DFT code, 2 runs (65 atoms): 24 to 41 s each on one H100."]}